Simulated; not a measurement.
{"formula": "YMg2Ga2", "space_group": "I4/mmm", "property": "orbital make-up of the electronic states", "method": {"name": "r²SCAN, with Löwdin's projections of the states", "program": "our DFT code", "known_error": "In our tests on 61 crystals, our DFT code and VASP agreed within 0.05 eV on a centre and 1 point on a share nine times in ten, but another choice of orbitals often changes a share by 10 to 60% of itself, and typically moves a centre by 0.1 eV, or by 0.3 for an early metal's d and 0.7 for a metal's p."}, "notes": ["Our DFT code projects the states on free atoms' orbitals, made orthogonal by Löwdin's method, and our own script averages over energy, so counts and shares are approximate.", "A shell's centre is the mean energy of the middle 80% of its filled states, over all its element's atoms, and its marks are the means around their 10% and 90% points. Its count includes its share of the bonds, so a formally empty shell has one too.", "Energies are from the Fermi level, and states are counted down to −17 eV. A shell may have gaps between its marks, so its centre is a mean and needn't be a level. Weight in a distant band can pull a mark far out, and the centre too.", "Densities of states are of both spins, and are converged to about 5%, except beside narrow peaks and in dips. Those at the Fermi level are averaged over about 0.1 eV, so beside a steep edge they take in its tail.", "The rest of the states lies in shells that aren't named, such as most elements' outer s, or in no orbital, as between the atoms. Most metals' empty p shells aren't projected on, so their neighbours' counts and shares take in part of that weight.", "The d shell of Y is wide enough to take in part of the neighbours' states, so its weight in the filled states and at the Fermi level can be too high."], "values": {"filled_shells": {"Y 4d": {"electrons_per_atom": 2.1, "centre_eV": -1.98, "lower_mark_eV": -6.3, "upper_mark_eV": -0.4}, "Ga 4s": {"electrons_per_atom": 1.3, "centre_eV": -6.74, "lower_mark_eV": -8.5, "upper_mark_eV": -2.7}, "Ga 4p": {"electrons_per_atom": 3.1, "centre_eV": -2.35, "lower_mark_eV": -5.5, "upper_mark_eV": -0.7}}, "states_at_the_fermi_level_per_eV_per_atom": 0.31, "mean_states_per_eV_per_atom_in_ranges_from_the_fermi_level": {"−1.5 to 0 eV": 0.47, "−0.3 to 0 eV": 0.26, "0 to 0.3 eV": 0.36, "0 to 1.5 eV": 0.4}, "shares_at_the_fermi_level_percent": {"Y 4d": 47, "Ga 4p": 34, "Ga 4s": 4, "the rest": 15}, "states_at_the_fermi_level_per_eV_per_atom_of_its_element": {"Y 4d": 0.73, "Ga 4s": 0.03, "Ga 4p": 0.27}}, "structure": {"cell": {"a": 4.25, "c": 11.709}, "sites": [["Y", "2a", 0, 0, 0], ["Mg", "4d", 0, 0.5, 0.25], ["Ga", "4e", 0, 0, 0.3973]], "relaxed_in": "r²SCAN", "starting_structure": "a calculated one from the Alexandria database"}, "ground_state": {"method": "r²SCAN", "program": "our DFT code", "energy_above_hull_meV_per_atom": 15, "magnetic_order": "none"}, "notes_on_the_results": {"notes": ["Within 1.5 eV of the Fermi level the density of states, per eV and atom and averaged over about 0.1 eV, is highest (0.67) at −0.90 eV. It stays above half of that from −2.63 to −0.43 eV, which reaches beyond those 1.5 eV. Within 1.5 eV of the Fermi level it is lowest (0.25) at −0.20 eV."]}, "run_times": {"this_property": ["Our DFT code, r²SCAN single point with density of states (5 atoms, 9×9×9 k-mesh, 17×17×17 k-mesh for the density of states): 10 s on 16 vCPUs (AMD EPYC)."]}}